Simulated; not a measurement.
{"formula": "Zr3AlC2", "space_group": "P6_3/mmc", "property": "electron–phonon coupling and superconductivity", "method": {"name": "An attempt at harmonic phonons and their coupling to the electrons by linear response in r²SCAN, without spin–orbit coupling", "program": "dft", "known_error": "In our tests, several metals that have been made had an imaginary phonon in PBEsol, and of the 48 that didn't, three had one in r²SCAN."}, "values": {"electron_phonon_coupling_lambda": null, "superconducting_temperature_K": null}, "structure": {"cell": {"a": 3.335, "c": 19.938}, "sites": [["Zr", "2a", 0, 0, 0], ["Zr", "4f", "1/3", "2/3", 0.1304], ["Al", "2b", 0, 0, 0.25], ["C", "4f", "1/3", "2/3", 0.5709]], "relaxed_in": "r²SCAN", "starting_structure": "a calculated one from the Open Quantum Materials Database"}, "ground_state": {"method": "r²SCAN", "program": "dft", "energy_above_hull_meV_per_atom": 18, "magnetic_order": "none"}, "notes_on_the_results": {"notes": ["No value is given. In r²SCAN it has an imaginary harmonic phonon, of 4.1i meV at q = (0.5, 0, 0) in the reciprocal axes of the cell that is given. The crystal may distort, or be held by its atoms' own motion, or the functional may be wrong. A mode this small can also come from too few k-points. In that phonon, Al has 96% of the atoms' mean square displacement. That displacement is 97% in the plane of a and b. Of the mean square motion between Al and its nearest neighbours (Al and Zr), 58% is along the bonds and the rest across them. The run stops at the first phonon past about 2.5i meV, so any that it hadn't reached may be more strongly imaginary."]}, "run_times": {"this_property": ["r²SCAN single point, 2 runs (12 atoms): 7 s (98 k-points) and 9 s (675 k-points) on 4 vCPUs (AMD EPYC).", "r²SCAN relaxation (12 atoms, 242 k-points, 3 steps): 7 s on 16 vCPUs (AMD EPYC).", "r²SCAN DFPT electron–phonon coupling with its ground state, Boltzmann resistivity and Eliashberg equations, stopped early after an imaginary phonon (12 atoms, 128 k-points, 16-point q-mesh): 8.4 min on 60 vCPUs (Intel Xeon).", "Together these used 8.5 vCPU-hours."]}}